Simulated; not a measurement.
{"formula": "Mn5VO8", "space_group": "C2/m", "property": "Bader charges", "method": {"name": "r²SCAN+U (U = 1.7 eV on Mn and 1 eV on V), with Bader's analysis of the density", "program": "our DFT code", "known_error": "In our tests on over 100 crystals, our DFT code's and VASP's mean charges of an element differed by 0.01 e in the median, and by about 0.3 e at most, in perchlorates, where our DFT code's match a calculation with all the electrons."}, "notes": ["Sites are numbered by element in the order of the structure's list, and are given only where an element's atoms differ by 0.05 e or more.", "A Bader charge is not an oxidation state: in a salt it's usually smaller, and in an alloy it also counts how the atoms share the space.", "Our own script averages the atoms' charges, and gives any maximum of the density on a bond between two like atoms of a non-metal or metalloid to those atoms.", "The remaining notes are on the crystal's structure and ground state.", "In our tests on oxides of divalent Mn or Ni, the gap in r²SCAN with a U was mostly too narrow, by up to 1.8 eV.", "r²SCAN+U can choose the wrong magnetic order, or give one to a crystal that really has none."], "caution": "The crystal's structure or ground state is in some doubt; see the notes after the results.", "values": {"mean_charges_e": {"Mn": 1.59, "V": 2.27, "O": -1.28}, "charges_of_unlike_sites_e": {"Mn1": 1.8, "Mn2": 1.76, "Mn3": 1.51, "Mn4": 1.56, "Mn5": 1.56, "O1": -1.36, "O2": -1.16, "O3": -1.27, "O4": -1.46, "O5": -1.35, "O6": -1.15}, "mean_basin_volumes_Å3": {"Mn": 9.3, "V": 7.6, "O": 13.5}}, "structure": {"cell": {"a": 19.6, "b": 6.223, "c": 5.392, "beta": 99.6}, "sites": [["Mn", "2a", 0, 0, 0], ["Mn", "2b", 0, 0.5, 0], ["Mn", "4h", 0, 0.2482, 0.5], ["Mn", "4i", 0.367, 0, 0.2396], ["Mn", "8j", 0.1322, 0.2453, 0.2567], ["V", "4i", 0.2137, 0, 0.8043], ["O", "4i", 0.0551, 0, 0.3227], ["O", "4i", 0.1843, 0, 0.086], ["O", "4i", 0.3055, 0, 0.865], ["O", "4i", 0.4294, 0, 0.6044], ["O", "8j", 0.0571, 0.2761, 0.8953], ["O", "8j", 0.1843, 0.2239, 0.6369]], "relaxed_in": "r²SCAN+U (U = 1.7 eV on Mn and 1 eV on V)", "starting_structure": "a calculated one from the Materials Project"}, "ground_state": {"method": "r²SCAN+U", "program": "our DFT code", "energy_above_hull_meV_per_atom": 0, "magnetic_order": "ferrimagnetic"}, "notes_on_the_results": {"notes": ["The remaining notes are on the crystal's structure and ground state.", "In rougher runs, whose k-points may differ, another magnetic order has nearly the lowest one's energy, and a gap in r²SCAN+U that is about 0.6 eV narrower."]}, "run_times": {"this_property": ["Our DFT code, r²SCAN+U single point with Bader charges (28 atoms, 120 k-points, spin-polarised): 68 s on 16 vCPUs (AMD EPYC)."]}}